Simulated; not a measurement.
{"formula": "Bi2Se2S", "space_group": "Pnma", "property": "point defect", "of": {"defect": "N on S's site"}, "method": {"name": "HSE06 supercell at one k-point, with the atoms held where r²SCAN+rVV10 left them after a search in PBEsol, and corrected for its size", "program": "VASP 6.6.1, with our DFT code for the band gap and the permittivities, and pydefect 0.10.1 for the correction"}, "notes": ["Charges from +3 to −1 were calculated, in a supercell of 60 atoms whose images lie 11.4 Å apart. There, at one mean-value k-point, away from Γ, VASP relaxed 16 defect structures with PBEsol, and then, with r²SCAN+rVV10, the best at each charge that the defect held. A relaxation stops, often at its first step in the second functional, once it is predicted to gain under 4 meV more in the first or 8 meV in the second, and that gain is counted. One that runs out of steps may have up to 50 meV left. The size correction (after Kumagai and Oba) uses a static permittivity of 21 to 110 by axis.", "The remaining notes are on the crystal's structure and ground state.", "Without spin–orbit coupling, the gap in r²SCAN+rVV10 of a compound of Pb, Bi or Po can be far wider than the real one, as it is in PbTe and Bi₂Te₃.", "With spin–orbit coupling a gap in r²SCAN+rVV10 is usually too narrow, so it needn't be nearer the real one than the gap without."], "caution": "The crystal's structure or ground state is in some doubt; see the notes after the results.", "structure": {"cell": {"a": 11.651, "b": 4.084, "c": 11.366}, "sites": [["Bi", "4c", 0.0131, 0.25, 0.1656], ["Bi", "4c", 0.3387, 0.25, 0.9627], ["Se", "4c", 0.0526, 0.25, 0.6337], ["Se", "4c", 0.2217, 0.25, 0.2994], ["S", "4c", 0.3815, 0.25, 0.5546]], "relaxed_in": "r²SCAN+rVV10", "starting_structure": "a calculated one from the Materials Project"}, "values": {"host_band_gap_eV": 1.54, "stable_charges": [3, 1, -1], "further_charges_may_be_stable": true, "transition_levels": [{"charges": "+3/+1", "above_valence_band_eV": 0.55, "below_conduction_band_eV": 0.99}, {"charges": "+1/-1", "above_valence_band_eV": 0.73, "below_conduction_band_eV": 0.81}]}, "ground_state": {"method": "r²SCAN+rVV10", "program": "our DFT code", "energy_above_hull_meV_per_atom": 9, "magnetic_order": "none"}, "notes_on_the_results": {"notes": ["VASP then ran HSE06 on four of the defect's structures and on the perfect cell, with the atoms held. Those are the states that were stable in r²SCAN or might become so, and the hybrid hasn't tested any other charge. The valence-band top is the perfect cell's highest level, moved by r²SCAN's step from its k-point to the true top, and the gap of 1.5 eV is HSE06's by our DFT code. These values leave out spin–orbit coupling, which narrows the ground state's gap by 0.47 eV.", "As the Fermi level rises through the gap, the defect's charge goes from +3 to +1, then −1. (+3/+1) lies 0.55 eV above the valence-band top and 0.99 eV below the conduction-band bottom. It takes more than one electron at once, but there the charge +2 lies 0.00 eV higher, so near that a negative U isn't shown. (+1/−1) lies 0.73 eV above the valence-band top and 0.81 eV below the conduction-band bottom. It takes more than one electron at once (negative U), and there the charge 0 lies 0.73 eV higher by a hydrogen-like estimate.", "Counting from the valence-band top, the study from r²SCAN+rVV10's energies, in the same gap, has (+3/+2) at 0.40 eV; (+2/+1) at 0.54 eV; (+1/−1) at 0.56 eV.", "At a charge of −1, it has 3 Bi at 2.22 to 2.26 Å, where S had 3 Bi at 2.70 to 2.93 Å, and lies 0.6 Å off the site. At a charge of +1, it has 1 S at 1.69 Å and 2 Bi at 2.29 Å, where S had 3 Bi at 2.70 to 2.93 Å (of which 1 Bi is now 3.98 Å away), and lies 2.2 Å off the site. At a charge of +3, it has 1 S at 1.60 Å and 2 Bi at 2.35 to 2.46 Å, where S had 3 Bi at 2.70 to 2.93 Å (of which 1 Bi is now 4.06 Å away), and lies 2.1 Å off the site, and one Se atom has moved 1.0 Å towards the defect's site, and one S and one Se have formed a bond of 2.46 Å.", "At a charge of +1 and +3 it has moved so far that it is really an interstitial beside a vacancy. Only the nearest neighbours are listed, so longer bonds may be left out.", "The remaining notes are on the crystal's structure and ground state.", "The crystal lies 9 meV per atom above another structure of this formula, one built by analogy with a form of Bi₂Te₂S, in space group R-3m.", "The ground state's band edges weren't searched for again with spin–orbit coupling, so its gap with that may be too wide."], "on_the_method": {"known_error": "Only two deep acceptors' levels were checked, which were 0.06 and 0.13 eV deeper than measured."}}, "run_times": {"this_property": ["Our DFT code, r²SCAN single point, 2 runs (20 atoms): 18 s (20 k-points) and 24 s (84 k-points) on 4 vCPUs.", "Our DFT code, r²SCAN single point with band energies, 3 runs (20 atoms, 20 k-points): from 26 s (bands at 24 k-points) to 33 s (bands at 18 k-points) on 4 vCPUs (Intel Xeon), summing to 91 s.", "Our DFT code, HSE06 single point with band energies (20 atoms, 32 k-points, bands at 4 k-points): 3.4 min on 32 vCPUs (AMD EPYC).", "Our DFT code, r²SCAN single point with band energies (20 atoms, 63 k-points, bands at 4 k-points): 36 s on 4 vCPUs (AMD EPYC).", "Our DFT code, r²SCAN DFPT Γ-point phonons, permittivity and Born charges with their ground state (20 atoms, 40 k-points, further k-points of its own for the field's response): 3.8 min on 16 vCPUs (AMD EPYC).", "pydefect, finite-size charge corrections, 24 runs: 2 to 4 s each on 4 vCPUs, summing to 78 s.", "Its runs, timed or not, include those on the perfect crystal, and the semilocal search for the defect's structures."]}}